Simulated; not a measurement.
{"formula": "Ag2ZnP2S6", "space_group": "C2/c", "property": "effective masses", "method": {"name": "r²SCAN+rVV10 without spin–orbit coupling or phonons, as the bare bands' conductivity masses, averaged over each edge's carriers at 300 K", "program": "The DFT code and BoltzTraP2 26.3.1", "known_error": "In our tests against HSE06 with spin–orbit coupling, r²SCAN's mean masses were 8% off for the electrons of 12 semiconductors and 13% off for the holes of nine, which were mostly too light."}, "notes": ["The layers lie in the ab plane.", "A carrier's mass is the harmonic mean over directions.", "The distance to the next band is the least at one k-point, among the states within 0.1 eV of the edge.", "The remaining notes are on the crystal's structure and ground state.", "r²SCAN+rVV10 puts Cu's and Ag's filled d levels too high, so such a compound's gap is typically 0.6 to 1.1 eV too narrow, and can close."], "structure": {"cell": {"a": 6.319, "b": 10.851, "c": 26.334, "beta": 97.25}, "sites": [["Ag", "8f", 0.1085, 0.0913, 0.0592], ["Ag", "8f", 0.1136, 0.1172, 0.1745], ["Zn", "8f", 0.0944, 0.4472, 0.131], ["P", "8f", 0.1148, 0.2367, 0.5813], ["P", "8f", 0.1258, 0.2202, 0.6666], ["S", "8f", 0.0062, 0.4111, 0.5622], ["S", "8f", 0.0791, 0.2891, 0.4332], ["S", "8f", 0.0927, 0.1065, 0.9478], ["S", "8f", 0.1776, 0.4247, 0.3111], ["S", "8f", 0.1743, 0.1892, 0.8148], ["S", "8f", 0.2577, 0.1168, 0.3039]], "relaxed_in": "r²SCAN+rVV10", "starting_structure": "a calculated one from the Materials Project"}, "values": {"electron_mass_mₑ": 0.33, "electron_masses_by_direction_mₑ": {"along b": 0.22, "at 2° from the normal to the bc plane": 0.24, "at 2° from c": 1.9}, "electron_mass_within_layers_mₑ": 0.23, "electron_density_of_states_mass_mₑ": 0.44, "effective_density_of_conduction_states_at_300_K_per_cm3": 7.3e+18, "conduction_bottom_at": "Γ", "distance_to_the_next_conduction_band_eV": 0.0, "hole_mass_mₑ": 1.7, "hole_masses_by_direction_mₑ": {"along b": 1.1, "at 4° from the normal to the ab plane": 2.0, "at 4° from a": 2.6}, "hole_mass_within_layers_mₑ": 1.5, "hole_density_of_states_mass_mₑ": 1.8, "effective_density_of_valence_states_at_300_K_per_cm3": 5.8e+19, "valence_top_at": "Γ", "distance_to_the_next_valence_band_eV": 0.0}, "ground_state": {"method": "r²SCAN+rVV10", "program": "dft", "energy_above_hull_meV_per_atom": 0, "magnetic_order": "none"}, "run_times": {"this_property": ["r²SCAN+rVV10 single point with band energies, 7 runs (44 atoms, 15 k-points): from 11 s (bands at 1 k-point) to 2.7 min (bands at 320 k-points) on 16 vCPUs (AMD EPYC), summing to 8.7 min.", "BoltzTraP2, band interpolation and Boltzmann transport (44 atoms, 13 bands, 417 irreducible k-points): 14 s on 4 vCPUs (AMD EPYC).", "Together these used 2.3 vCPU-hours."]}}